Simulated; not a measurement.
{"formula": "C8H6O5Zn", "space_group": "C2/c", "property": "dielectric response", "method": {"name": "r²SCAN perturbation theory for the field, and r²SCAN+rVV10 finite displacements for the vibrations, at 0 K", "program": "dft"}, "notes": ["Harmonic stretches of bonds to H lie several per cent above the real ones.", "Any group that turns in the real crystal, and would add to the static permittivity, is held here in one orientation.", "The indices and the reflectance, at normal incidence, hold well below the gap and above the vibrations, and the polarisability is by Clausius and Mossotti's relation. A single permittivity is a mean over directions, and the single index and the reflectance follow from the mean electronic permittivity. The principal indices are listed lowest first, and the birefringence is their spread.", "Tensors have x along a and y in the plane of a and b, and a Born tensor is that of the atom at its site's listed position, with a row for each direction of the field. An element's sites are numbered in the structure's order.", "The listed frequencies are harmonic, at Γ and transverse, with each degenerate set given once. Stability away from Γ wasn't calculated.", "The remaining notes are on the crystal's structure and ground state.", "The gap in r²SCAN+rVV10 is typically 20 to 30% too narrow, by our tests."], "caution": "Some of these results are doubtful; see the notes after them.", "values": {"static_permittivity": 5.08, "electronic_permittivity": 2.91, "ionic_permittivity": 2.16, "refractive_index": 1.71, "principal_refractive_indices": [1.53, 1.707, 1.868], "birefringence": 0.338, "reflectance_below_the_gap": 0.068, "electronic_polarisability_Å3_per_formula_unit": 18.4, "static_permittivity_tensor": [[5.8, 0, -1.17], [0, 4.52, 0], [-1.17, 0, 4.91]], "electronic_permittivity_tensor": [[3.48, 0, 0.09], [0, 2.91, 0], [0.09, 0, 2.35]], "born_charges_e": [{"site": "Zn", "mean": 2.46, "tensor": [[2.8, 0, -0.53], [0, 2.2, 0], [0.06, 0, 2.37]]}, {"site": "H1", "mean": 0.72, "tensor": [[0.61, -0.49, 0.36], [-0.35, 0.91, -0.57], [0.19, -0.35, 0.64]]}, {"site": "H2", "mean": 0.12, "tensor": [[0.09, 0.08, 0.02], [0.09, 0.11, -0.05], [0.02, -0.02, 0.16]]}, {"site": "H3", "mean": 0.11, "tensor": [[0.1, 0.02, -0.02], [0.02, 0.02, 0.05], [-0.01, 0.02, 0.19]]}, {"site": "C1", "mean": 2.02, "tensor": [[3.15, 0.08, 0.12], [0.08, 2.1, 0.8], [-0.07, 1.14, 0.8]]}, {"site": "C2", "mean": -0.29, "tensor": [[-0.77, -0.27, -0.23], [-0.34, -0.05, -0.05], [-0.14, -0.09, -0.05]]}, {"site": "C3", "mean": -0.09, "tensor": [[0.01, 0.03, 0.03], [-0.24, -0.14, 0.02], [-0.1, 0, -0.13]]}, {"site": "C4", "mean": -0.05, "tensor": [[-0.09, -0.11, -0.04], [0.27, 0.02, 0.1], [0.09, 0.1, -0.09]]}, {"site": "O1", "mean": -1.34, "tensor": [[-1.17, 0, -0.34], [0, -1.74, 0], [-0.15, 0, -1.1]]}, {"site": "O2", "mean": -1.65, "tensor": [[-2.41, 0.63, 0.31], [0.48, -1.39, 0.1], [0.34, -0.17, -1.14]]}, {"site": "O3", "mean": -1.45, "tensor": [[-1.5, 0.37, -0.13], [0.42, -1.82, 0.7], [-0.27, 0.82, -1.03]]}], "infrared_active_frequencies_cm-1": [58, 82, 95, 117, 123, 155, 158, 168, 182, 201, 245, 284, 294, 315, 416, 420, 466, 469, 479, 500, 500, 593, 603, 631, 643, 739, 770, 782, 832, 832, 902, 904, 1007, 1008, 1030, 1031, 1125, 1127, 1170, 1172, 1370, 1375, 1382, 1387, 1419, 1422, 1520, 1522, 1548, 1571, 1667, 3171, 3172, 3189, 3189, 3294, 3330], "permittivity_that_each_adds": [0.27, 0.25, 0.03, 0.02, 0.04, 0.04, 0.53, 0.1, 0.26, 0.03, 0.0, 0.06, 0.03, 0.09, 0.0, 0.0, 0.0, 0.0, 0.0, 0.02, 0.0, 0.01, 0.02, 0.03, 0.0, 0.02, 0.0, 0.05, 0.0, 0.01, 0.0, 0.0, 0.0, 0.0, 0.0, 0.0, 0.0, 0.0, 0.0, 0.0, 0.0, 0.01, 0.01, 0.1, 0.0, 0.0, 0.0, 0.0, 0.02, 0.06, 0.0, 0.0, 0.0, 0.0, 0.0, 0.02, 0.02], "other_optical_frequencies_cm-1": [21, 101, 102, 108, 114, 133, 136, 146, 152, 193, 218, 234, 239, 278, 285, 298, 331, 421, 439, 507, 577, 589, 641, 644, 654, 699, 706, 720, 723, 734, 797, 833, 848, 869, 871, 875, 882, 1009, 1011, 1151, 1153, 1192, 1198, 1314, 1315, 1425, 1449, 1510, 1535, 1609, 1611, 1636, 1637, 1681, 3173, 3174, 3191, 3191, 3299, 3312], "highest_polar_longitudinal_frequency_cm-1": 3360}, "structure": {"cell": {"a": 17.934, "b": 6.446, "c": 6.862, "beta": 92.5}, "sites": [["Zn", "4e", 0, 0.1897, 0.25], ["H", "8f", 0.0231, 0.4095, 0.848], ["H", "8f", 0.1392, 0.4626, 0.0701], ["H", "8f", 0.233, 0.1046, 0.3661], ["C", "8f", 0.1024, 0.0851, 0.9257], ["C", "8f", 0.1787, 0.1708, 0.9632], ["C", "8f", 0.1879, 0.3709, 0.0388], ["C", "8f", 0.2411, 0.0503, 0.9245], ["O", "4e", 0, 0.4959, 0.25], ["O", "8f", 0.0459, 0.193, 0.9653], ["O", "8f", 0.0972, 0.0947, 0.3525]], "relaxed_in": "r²SCAN+rVV10", "starting_structure": "a measured one from the Crystallography Open Database"}, "ground_state": {"method": "r²SCAN+rVV10", "program": "dft", "energy_above_hull_meV_per_atom": 148, "magnetic_order": "none"}, "notes_on_the_results": {"notes": ["Of the 2.16 that the ions add to the mean permittivity, 0.53 comes from the vibration at 158 cm⁻¹ (kinetic energy 42% O, 39% Zn and 18% C), 0.27 from that at 58 cm⁻¹ (68% O and 27% C) and 0.26 from that at 182 cm⁻¹ (54% O, 29% Zn and 16% C). The polar vibrations' mean frequency, weighted by what each adds and taken over inverse squares, is 115 cm⁻¹.", "The lowest optical vibration's kinetic energy is 79% O and 13% Zn, and the highest one's 96% H.", "The lowest vibration at Γ, at 21 cm⁻¹, is too near zero to tell whether the crystal would distort.", "The structure's symmetry forbids piezoelectricity."], "on_the_method": {"known_error": "In our tests against measurements, in r²SCAN, electronic permittivities of main-group and closed-shell compounds were typically 4% too high (65 crystals), and static ones under 20 were 4% off (85, mostly measured at room temperature), but no tested crystal was molecular or hydrogen-bonded."}}, "run_times": {"this_property": ["r²SCAN+rVV10 finite-difference Γ-point phonons with their ground state (40 atoms, 24 k-points): 4.5 min on 16 vCPUs (Intel Xeon).", "r²SCAN DFPT permittivity and Born charges with their ground state (40 atoms, 24 k-points, further k-points of its own for the field's response): 11 s on 16 vCPUs (AMD EPYC).", "Together these used 74 vCPU-minutes."]}}